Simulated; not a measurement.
{"reaction": "Cr(CO)5(OH2) → Cr(CO)4(OH2) + CO", "what": "Loss of CO from aquapentacarbonylchromium as a neutral molecule, in the gas", "ligands": {"CO": "carbonyl", "OH2": "aqua"}, "about": "Each species is calculated as one uncharged molecule in vacuum, in its lowest form found, whatever its form in a real solid, liquid or vapour. Molecules are chosen to fill series, and some have never been made.", "series": ["Loss of CO from M(CO)5(OH2) as a neutral molecule, in the gas", "Loss of CO from Cr(CO)5Z (Z neutral) as a neutral molecule, in the gas"], "method": {"program": "The DFT code, in Gaussian basis sets, with all electrons and scalar relativity (X2C).", "structures": "Shapes, conformers and spins were searched with the learned potential OrbMol-v2. The lowest few of each spin were then relaxed in PBE0-D3(BJ), which also gave the harmonic vibrations. That used x2c-TZVPPall on C and H, and the energies' basis on other atoms.", "energies": "Single points on those structures, each with a search for lower electronic states, in x2c-TZVPPall (quadruple zeta from K on) with added diffuse functions, and with no counterpoise correction. Open shells are unrestricted, and so is a singlet where that lowers it. Each species has the spin that is lowest in ωB97M-V, which is the main method. ωB97M(2) is a double hybrid. Its second-order term can fail badly for a partly filled d shell, above all in the first row.", "CCSD(T)": "On restricted Hartree–Fock orbitals, in x2c-TZVPPall, plus MP2's change on going to x2c-QZVPPall with added diffuse functions. Hf to Hg instead have cc-pwCVTZ-PP and cc-pwCVQZ-PP, with core potentials. The valence is correlated, with any shells just under it, and the rest is frozen. It isn't extrapolated to a complete basis.", "thermal_terms": "An ideal gas at 1 bar, of rigid rotors with PBE0-D3(BJ)'s unscaled harmonic vibrations. The entropy of modes under about 100 cm⁻¹ is damped by Grimme's formula. Only one conformer counts, so entropies and free energies of floppy molecules are rough. All the methods share these terms, and the spin–orbit shift.", "charges_and_bond_orders": "Intrinsic charges and spin populations come from the DFT code's own form of intrinsic atomic orbitals, and bond orders are Wiberg–Mayer indices in similar orbitals.", "spin_orbit_coupling": "Only degenerate radicals' first-order lowering is counted, from their PBE0 orbitals, or for a free atom from the DFT code's built-in PBE atom."}, "check_against_measurements": "On 25 measured binding enthalpies of neutral ligands (mostly CO on transition metals, and amines and ethers on group 13), ωB97M-V is off by a mean of 13 kJ/mol (12%), and misses the marks that were set beforehand. Its changes between like molecules are 52% off, and 23 of the 27 clear ones have the right sign. The other methods' mean errors are PBE0-D3(BJ) 14% (a miss), r²SCAN-D4 17% (a miss), ωB97M(2) 27% (a miss), CCSD(T) 9.9% on 18. CCSD(T)'s leaves out 2 cases with a free Cu atom or opposed spins, withheld by a rule made after this check showed that such values can be far off.", "check_of_the_search": "Of 139 random reactions that were searched again, with 2.5 times the effort and other random starts, 0 of 263 species and 2 of 32 saddles came out over 4 kJ/mol lower. The largest fall in a barrier was 41 kJ/mol (13%). The reaction enthalpies moved by a mean of 0.1 kJ/mol (0.04%). That leaves out 1 whose repeat hadn't ended.", "doubts": ["Some of these results are doubtful; see the notes after them."], "products_less_reactants": {"enthalpy_at_298_K_kJ_per_mol": {"ωB97M-V": 124.9, "PBE0-D3(BJ)": 145.7, "r²SCAN-D4": 152.4, "ωB97M(2)": 139.9, "CCSD(T)": 131.5}, "agreement": "The 5 values agree on its sign. They span 27 kJ/mol, or 22% of ωB97M-V's.", "its_parts_kJ_per_mol": {"ωB97M-V electronic energy": 131.5, "spin–orbit shift": 0.0, "PBE0-D3(BJ) zero-point energy": -8.6, "heating to 298 K": 2.1}, "PBE0-D3(BJ)_entropy_at_298_K_J_per_mol_K": 146, "ωB97M-V_Gibbs_energy_at_1_bar_kJ_per_mol": {"298 K": 81, "500 K": 50, "700 K": 19}, "D3(BJ)_dispersion's_part_of_PBE0's_value_kJ_per_mol": 10.7}, "the_broken_bond_in_PBE0-D3(BJ)": {"ligand": "CO", "distances_Å": {"Cr–C": 1.894}, "bond_order": 0.78, "relaxed_force_constant_N_per_m": 217, "ligand's_intrinsic_charge_e": -0.08, "ligand's_Bader_charge_e": -0.22, "electronic_energy_to_part_the_unrelaxed_fragments_kJ_per_mol": 181, "their_relaxation_afterwards_kJ_per_mol": {"the rest": -28, "the ligand": -2}}, "ceilings_on_the_rate": {"method": "A rough ceiling, as no path was searched: the equilibrium constant, times the rate at which the two products would rejoin if every collision of hard spheres 5 Å across did so, and at most kT/h. A barrier to rejoining, a change of spin or the need to line up makes the real rate lower, perhaps by powers of ten. It's the forward rate alone, in the high-pressure limit, so a small molecule at a reactor's pressure can be far slower, and a surface far faster. The rates aren't checked against measurements, and an error of 10 kJ/mol changes one 8-fold at 300 °C. The methods share their entropies, whose error can be tenfold too, and isn't in the spread.", "200 °C": {"log10_of_the_rate_per_s": {"ωB97M-V": 3.9, "PBE0-D3(BJ)": 1.6, "r²SCAN-D4": 0.9, "ωB97M(2)": 2.2, "CCSD(T)": 3.2}, "spread_across_methods_in_powers_of_ten": 3.0, "in_ωB97M-V": {"set_by": "the products' parting", "ΔH_kJ_per_mol": 124, "log10_of_the_prefactor_of_exp(−ΔH/RT)_per_s": 17.6}}, "300 °C": {"log10_of_the_rate_per_s": {"ωB97M-V": 6.3, "PBE0-D3(BJ)": 4.4, "r²SCAN-D4": 3.8, "ωB97M(2)": 4.9, "CCSD(T)": 5.7}, "spread_across_methods_in_powers_of_ten": 2.5, "in_ωB97M-V": {"set_by": "the products' parting", "ΔH_kJ_per_mol": 123, "log10_of_the_prefactor_of_exp(−ΔH/RT)_per_s": 17.5}}, "400 °C": {"log10_of_the_rate_per_s": {"ωB97M-V": 8.0, "PBE0-D3(BJ)": 6.4, "r²SCAN-D4": 5.9, "ωB97M(2)": 6.8, "CCSD(T)": 7.5}, "spread_across_methods_in_powers_of_ten": 2.1, "in_ωB97M-V": {"set_by": "the products' parting", "ΔH_kJ_per_mol": 122, "log10_of_the_prefactor_of_exp(−ΔH/RT)_per_s": 17.5}}}, "species": [{"species": "Cr(CO)5(OH2)", "name": "aquapentacarbonylchromium", "formula": "C5H2CrO6", "spin": "singlet", "spins_tried": ["singlet", "triplet", "quintet"], "starts_relaxed": {"by the learned potential": 34, "by DFT, until clearly higher": 3}, "in_PBE0-D3(BJ)": {"bonds_to_the_centre": [{"ligand": "CO", "count": 2, "distances_Å": {"Cr–C": 1.894}, "bond_order": 0.78, "relaxed_force_constant_N_per_m": 217, "ligand's_intrinsic_charge_e": -0.08}, {"ligand": "CO", "count": 2, "distances_Å": {"Cr–C": 1.884}, "bond_order": 0.82, "relaxed_force_constant_N_per_m": 232, "ligand's_intrinsic_charge_e": -0.11}, {"ligand": "CO", "count": 1, "distances_Å": {"Cr–C": 1.826}, "bond_order": 1.0, "relaxed_force_constant_N_per_m": 308, "ligand's_intrinsic_charge_e": -0.11}, {"ligand": "OH2", "count": 1, "distances_Å": {"Cr–O": 2.221}, "bond_order": 0.19, "relaxed_force_constant_N_per_m": 73, "ligand's_intrinsic_charge_e": 0.12}], "angles_degrees": {"C–Cr–C": [88, 89, 90, 177], "C–Cr–O": [90, 93, 178]}, "centre's_charge_e": {"intrinsic": 0.37, "Bader": 1.19}, "dipole_moment_D": 5.23, "highest_filled_level_eV": -6.5, "orbital_gap_eV": 4.25, "zero_point_energy_kJ_per_mol": 179.1, "entropy_at_298_K_J_per_mol_K": 494, "strongest_harmonic_infrared_bands_[cm⁻¹,km/mol]": [[430, 116], [701, 252], [2046, 928], [2062, 4114], [2095, 141]], "atoms_Å": "Cr 0.000 0.000 0.000; C -0.350 1.824 0.371; O -0.561 2.933 0.526; C -1.861 -0.349 -0.005; O -2.981 -0.545 -0.079; C 0.350 -1.795 -0.454; O 0.563 -2.865 -0.792; C -0.111 0.378 -1.783; O -0.179 0.614 -2.904; C 1.845 0.366 -0.092; O 2.957 0.596 -0.217; O 0.075 -0.419 2.179; H -0.047 -1.345 2.397; H 0.898 -0.155 2.595"}}, {"species": "Cr(CO)4(OH2)", "name": "aquatetracarbonylchromium", "formula": "C4H2CrO5", "spin": "singlet", "spins_tried": ["singlet", "triplet", "quintet"], "starts_relaxed": {"by the learned potential": 56, "by DFT, until clearly higher": 6}, "in_PBE0-D3(BJ)": {"bonds_to_the_centre": [{"ligand": "CO", "count": 2, "distances_Å": {"Cr–C": 1.815}, "bond_order": 1.07, "relaxed_force_constant_N_per_m": 300, "ligand's_intrinsic_charge_e": -0.14}, {"ligand": "CO", "count": 2, "distances_Å": {"Cr–C": 1.879}, "bond_order": 0.86, "relaxed_force_constant_N_per_m": 231, "ligand's_intrinsic_charge_e": -0.15}, {"ligand": "OH2", "count": 1, "distances_Å": {"Cr–O": 2.074}, "bond_order": 0.24, "relaxed_force_constant_N_per_m": 94, "ligand's_intrinsic_charge_e": 0.14}], "angles_degrees": {"C–Cr–C": [86, 90, 170], "C–Cr–O": [95, 126, 144]}, "centre's_charge_e": {"intrinsic": 0.43, "Bader": 1.17}, "dipole_moment_D": 7.5, "highest_filled_level_eV": -6.16, "orbital_gap_eV": 3.98, "zero_point_energy_kJ_per_mol": 157.0, "entropy_at_298_K_J_per_mol_K": 442, "strongest_harmonic_infrared_bands_[cm⁻¹,km/mol]": [[251, 170], [2016, 1304], [2035, 2794], [2141, 115], [3957, 158]], "atoms_Å": "Cr 0.000 0.000 0.000; C 0.709 0.778 -1.479; O 1.178 1.276 -2.403; C -1.477 -0.449 -0.940; O -2.425 -0.744 -1.522; C -0.842 1.650 0.314; O -1.393 2.652 0.361; C 0.748 -1.603 -0.632; O 1.150 -2.542 -1.149; O 0.333 -0.420 2.003; H 0.606 -1.277 2.333; H -0.055 0.074 2.727"}}, {"species": "CO", "name": "carbon monoxide", "formula": "CO", "smiles": "[C-]#[O+]", "spin": "singlet"}], "notes_on_the_results": {"doubts": ["In PBE0-D3(BJ), Cr(CO)5(OH2) keeps 1 stray imaginary mode, of up to 50i cm⁻¹, which pushing the atoms that way didn't remove.", "The DFT code warned of Cr(CO)4(OH2) in CCSD(T) (failed full ci check), so that method's value is less sure."]}, "run_times": ["search over shapes, conformers and spins, with the learned potential OrbMol-v2, 3 runs (2 to 14 atoms): 11 to 146 s each on 4 vCPUs (AMD EPYC, Intel Xeon).", "PBE0-D3(BJ) relaxations and vibrations, in the DFT code, 2 runs (12 to 14 atoms): 871 to 1,311 s each on 8 vCPUs (AMD EPYC).", "single points in four functionals, with PBE0's charges and bond orders, in the DFT code, 2 runs (12 to 14 atoms): 195 to 321 s each on 8 vCPUs (AMD EPYC).", "PBE0-D3(BJ) relaxations and vibrations, in the DFT code (2 atoms): 6 s on 4 vCPUs (AMD EPYC).", "single points in four functionals, with PBE0's charges and bond orders, in the DFT code (2 atoms): 9 s on 4 vCPUs (AMD EPYC).", "CCSD(T) in a triple-zeta basis, and MP2 in a quadruple-zeta one, in the DFT code, 2 runs (12 to 14 atoms): 384 to 1,484 s each on 16 vCPUs (AMD EPYC).", "CCSD(T) in a triple-zeta basis, and MP2 in a quadruple-zeta one, in the DFT code (2 atoms): 3 s on 4 vCPUs (AMD EPYC).", "PBE0-D3(BJ) single points of the two unrelaxed fragments, in the DFT code (12 atoms): 77 s on 4 vCPUs (AMD EPYC)."]}